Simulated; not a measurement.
{"series": "O in place of the X (X is the site's own atom), at the dangling bond that H161 leaves in a stack of Si₃N₄ on the polar faces of Al₀.₂₅Ga₀.₇₅N, and in stacks of the same bonding, by the channel's share of Al", "what_changes": "the channel's share of Al", "about": "These values are gathered from the members' own records, and the series may have further members that aren't given here. A pair of members is compared in the methods that have both. The methods disagree on it if two put it in opposite orders, each by more than any stated margin, and it's otherwise too close to tell if one is within that margin. Signs are counted likewise. A percentage is null where the mean size is within the margin. Agreement between methods doesn't show that they're right.", "quantities": [{"quantity": "the energy that passivation takes up, in eV, with atoms exchanged with their elements and the Fermi level at mid-gap in the material that each member names", "methods_and_checks": [{"for": ["0%: a dangling bond on N, backed by three Ga, with GaN"], "about": "Plane-wave PAW DFT, with waves that fade out about a cutoff of 510 eV and end at 561, the one k-point (¼, ¼, ¼) and 0.01 eV of Gaussian smearing. The meta-GGA r²SCAN and the screened hybrid HSE06 each relaxed all the atoms, at a fixed lattice. The learned potential PET-MAD proposed the forms. Each defect is in its lowest held charge, and a group such as OH is whole unless a note says otherwise. A layer's band edges are calculated apart, in the same functional on a k-mesh, and lined up by the potential at its inner atoms. They are the bulk material's, and lack a thin layer's confinement, though a monolayer's are those of the lone sheet. A crystal's have r²SCAN's shift from spin–orbit coupling, which nothing else has, and a glass's lie in the tails of its bands. Against 10 measured activation energies of H₂'s reaction with dangling bonds and of the H's loss, with zero-point terms, HSE06 was 0.35 eV off on average (16% of their size). That missed our marks, but beat predicting no change between like cases. The others' mean misses were: HISS 0.36 eV (17%), r²SCAN 0.39 eV (18%). At the Si and Ge of a channel, its barriers counted from H₂ in the gas were on average 0.33 eV too low (21%), and its energies to free an H atom 0.48 eV too high (18%). Some of the measured barriers count from H₂ dissolved in the oxide, which could move that first error by 0.1 eV (6%) either way. Those are all in Si, SiGe, SiC or SiO₂, and no other material's, passivant's or step's energy was checked. r²SCAN's anharmonic X–H stretches were on average 2.6% from 12 measured ones, some of them on free surfaces. That failed our check, as it did no better between like cases than predicting no change. Against 10 measured levels of dangling bonds at Si and SiC under SiO₂, HSE06 was 0.58 eV off on average (28% of the gap). That failed our check, as it did no better between like cases than predicting no change. On Si its +1/0 levels were on average 0.31 eV too low (28%), and its 0/−1 levels 0.13 eV too high (12%). On SiC those of a C adatom over a second-layer C, which may not be the measured centre, were 2.01 eV too high (62%). On the hollow site, which was tried afterwards, its +1/0 level was 0.43 eV too low (13%), and its 0/−1 level 0.92 eV too high (28%). Against 46 measured levels of main-group defects in bulk crystals, placed in the middle of such stacks' channels, HSE06 gave a value for 43, and was 0.13 eV off on average (7% of the gap). That missed our marks, but beat predicting no change between like cases. Against 24 measured levels of transition metals placed likewise, HSE06 was 0.18 eV off on average (13% of the gap). That passed our check. Against 9 measured levels in insulators, which are less surely assigned, HSE06 gave a value for 7, and was 0.54 eV off on average (8% of the insulator's calculated gap), mostly too low. That missed our marks, but beat predicting no change between like cases. Against 36 measured valence offsets at insulators, HSE06 was 0.73 eV off on average (36% of their size), mostly too low. That missed our marks, but beat predicting no change between like cases. HSE06's isotropic hyperfine couplings were a median of 22% from 9 measured ones. That missed our marks, but beat predicting no change between like cases. For Si₃N₄ on the polar faces of GaN, the HSE06 barrier for holes from amorphous Si₃N₄ into GaN, at its (0001) face, is 0.10 eV (23%) over the median of 4 laboratories' measurements, which span 1.6 eV. For Si₃N₄ on the polar faces of GaN, the HSE06 barrier for holes from GaN into amorphous Si₃N₄, at its (000-1) face, is 0.51 eV (11% of the latter layer's calculated gap) under the median of 2 laboratories' measurements. At the nitride's K centre (a dangling bond on Si with three N behind it), HSE06 had the neutral's spin on that Si, as measured, at 6 of 6 sites, and the measured negative U at 2 of 6 sites (with no value at 1). The mean of its two levels was 1.22 eV too low (27% of the gap). This is no independent check. "}, {"for": ["25%: a dangling bond on N, backed by two Ga and one Al, with Al₀.₂₅Ga₀.₇₅N"], "about": "Plane-wave PAW DFT, with waves that fade out about a cutoff of 510 eV and end at 561, the one k-point (¼, ¼, ¼) and 0.01 eV of Gaussian smearing. The meta-GGA r²SCAN and the screened hybrid HSE06 each relaxed all the atoms, at a fixed lattice. The learned potential PET-MAD proposed the forms. Each defect is in its lowest held charge, and a group such as OH is whole unless a note says otherwise. A layer's band edges are calculated apart, in the same functional on a k-mesh, and lined up by the potential at its inner atoms. They are the bulk material's, and lack a thin layer's confinement, though a monolayer's are those of the lone sheet. A crystal's have r²SCAN's shift from spin–orbit coupling, which nothing else has, and a glass's lie in the tails of its bands. Against 10 measured activation energies of H₂'s reaction with dangling bonds and of the H's loss, with zero-point terms, HSE06 was 0.35 eV off on average (16% of their size). That missed our marks, but beat predicting no change between like cases. The others' mean misses were: HISS 0.36 eV (17%), r²SCAN 0.39 eV (18%). At the Si and Ge of a channel, its barriers counted from H₂ in the gas were on average 0.33 eV too low (21%), and its energies to free an H atom 0.48 eV too high (18%). Some of the measured barriers count from H₂ dissolved in the oxide, which could move that first error by 0.1 eV (6%) either way. Those are all in Si, SiGe, SiC or SiO₂, and no other material's, passivant's or step's energy was checked. r²SCAN's anharmonic X–H stretches were on average 2.6% from 12 measured ones, some of them on free surfaces. That failed our check, as it did no better between like cases than predicting no change. Against 10 measured levels of dangling bonds at Si and SiC under SiO₂, HSE06 was 0.58 eV off on average (28% of the gap). That failed our check, as it did no better between like cases than predicting no change. On Si its +1/0 levels were on average 0.31 eV too low (28%), and its 0/−1 levels 0.13 eV too high (12%). On SiC those of a C adatom over a second-layer C, which may not be the measured centre, were 2.01 eV too high (62%). On the hollow site, which was tried afterwards, its +1/0 level was 0.43 eV too low (13%), and its 0/−1 level 0.92 eV too high (28%). Against 46 measured levels of main-group defects in bulk crystals, placed in the middle of such stacks' channels, HSE06 gave a value for 43, and was 0.13 eV off on average (7% of the gap). That missed our marks, but beat predicting no change between like cases. Against 24 measured levels of transition metals placed likewise, HSE06 was 0.18 eV off on average (13% of the gap). That passed our check. Against 9 measured levels in insulators, which are less surely assigned, HSE06 gave a value for 7, and was 0.54 eV off on average (8% of the insulator's calculated gap), mostly too low. That missed our marks, but beat predicting no change between like cases. Against 36 measured valence offsets at insulators, HSE06 was 0.73 eV off on average (36% of their size), mostly too low. That missed our marks, but beat predicting no change between like cases. HSE06's isotropic hyperfine couplings were a median of 22% from 9 measured ones. That missed our marks, but beat predicting no change between like cases. For Si₃N₄ on the polar faces of Al₀.₂₅Ga₀.₇₅N, the HSE06 barrier for holes from Al₀.₂₅Ga₀.₇₅N into amorphous Si₃N₄, at its (0001) face, is 0.83 eV (19% of the latter layer's calculated gap) under one laboratory's measurement. For Si₃N₄ on the polar faces of Al₀.₂₅Ga₀.₇₅N, the HSE06 barrier for electrons from Al₀.₂₅Ga₀.₇₅N into amorphous Si₃N₄, at its (0001) face, is 0.70 eV (94%) over one laboratory's measurement. At the nitride's K centre (a dangling bond on Si with three N behind it), HSE06 had the neutral's spin on that Si, as measured, at 6 of 6 sites, and the measured negative U at 2 of 6 sites (with no value at 1). The mean of its two levels was 1.22 eV too low (27% of the gap). This is no independent check. "}], "members": [{"member": "0%: a dangling bond on N, backed by three Ga, with GaN", "note": "At mid-gap HSE06 has the charge −1 when bare, and 0 with the passivant. Bare: In HSE06's charge +1 and −1 every held start rebonded, so that the defect left the site at which it was made, or spread into the glass. A level to a charge that stayed includes that rearrangement, which needn't be undone when the carrier returns. Bare: In r²SCAN charge 0 lies 0.51 eV lower, by its relaxation alone, once the defect has moved to a site nearby, which isn't counted here. Bare: In HSE06's charge +1 the defect's rebonding has left Si222 short of a bond, about 4 Å away and 3.0 Å into the amorphous Si₃N₄ from interface 2, the N face, (000-1), of GaN under Si₃N₄. A carrier on such an atom counts as staying at the defect, but the place given and the model of the images don't follow it there. Bare: In HSE06's charge +1 the stack's own anions have bonded to each other (N173–N237), which takes two holes. A level that makes such a bond may be the stack's own, and the search reaches it beside only some defects.", "HSE06": -3.6, "HISS": -3.72, "r²SCAN": -3.47}, {"member": "25%: a dangling bond on N, backed by two Ga and one Al, with Al₀.₂₅Ga₀.₇₅N", "note": "At mid-gap HSE06 has the charge −1 when bare, and 0 with the passivant. Bare: In HSE06's charge +1 and −1 every held start rebonded, so that the defect left the site at which it was made, or spread into the glass. A level to a charge that stayed includes that rearrangement, which needn't be undone when the carrier returns. Bare: In r²SCAN charge 0 lies 0.50 eV lower, by its relaxation alone, once the defect has moved to a site nearby, which isn't counted here. Bare: In HSE06's charge +1 the stack's own anions have bonded to each other (N173–N237), which takes two holes. A level that makes such a bond may be the stack's own, and the search reaches it beside only some defects.", "HSE06": -3.71, "HISS": -3.85, "r²SCAN": -3.56}], "agreement": {"margin": 0.05, "all methods": {"on_each_member's_sign": {"agree": 2, "disagree": 0}, "on_each_pair's_order": {"agree": 1, "disagree": 0}}, "HISS against HSE06": {"on_each_member's_sign": {"agree": 2, "disagree": 0}, "on_each_pair's_order": {"agree": 1, "disagree": 0}, "mean_difference": -0.13, "mean_absolute_difference_as_percent_of_the_mean_size": 3.6, "mean_absolute_difference_in_changes_between_members_as_percent_of_their_mean_size": 18.2}, "r²SCAN against HSE06": {"on_each_member's_sign": {"agree": 2, "disagree": 0}, "on_each_pair's_order": {"agree": 1, "disagree": 0}, "mean_difference": 0.14, "mean_absolute_difference_as_percent_of_the_mean_size": 3.8, "mean_absolute_difference_in_changes_between_members_as_percent_of_their_mean_size": 18.2}}}]}